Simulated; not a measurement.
{"formula": "SmPtAs", "space_group": "P6_3/mmc", "property": "band gap", "method": {"name": "HSE06, without phonons or spin–orbit coupling", "program": "our DFT code", "known_error": "In our tests HSE06 closed several narrow gaps, of up to 0.3 eV, and an optical one of 0.75 eV. A zero can also be false where the real crystal has a lower symmetry."}, "notes": ["The remaining notes are on the crystal's structure and ground state.", "Sm is calculated as trivalent, with its 4f electrons held in the core, so their moment and levels are left out. Its PAW file is pslibrary's, regenerated with an added f projector that was set by agreement with VASP.", "The ground state's values with spin–orbit coupling are our DFT code's without it, plus the changes that VASP finds in r²SCAN, since our DFT code can't add it with our PAW files that hold 4f electrons in the core."], "values": {"band_gap_eV": 0.0}, "structure": {"cell": {"a": 4.301, "c": 15.715}, "sites": [["Sm", "2a", 0, 0, 0], ["Sm", "2b", 0, 0, 0.25], ["Pt", "4f", "1/3", "2/3", 0.132], ["As", "4f", "1/3", "2/3", 0.619]], "relaxed_in": "r²SCAN", "starting_structure": "a calculated one from the Materials Project"}, "ground_state": {"method": "r²SCAN", "program": "our DFT code", "energy_above_hull_meV_per_atom": 0, "band_gap_eV": 0.0, "band_gap_with_spin_orbit_eV": 0.0, "magnetic_order_without_4f_moments": "none"}, "run_times": {"this_property": ["Our DFT code, HSE06 single point with band energies (12 atoms, 98 k-points, bands at 4 k-points): 4.2 min on 16 vCPUs (AMD EPYC)."]}}